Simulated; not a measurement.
{"material": "amorphous Si₅₇Mg₄₃ oxynitride with 56% N", "family": "silicate glasses and oxynitrides", "design": {"base": "Si", "second": "Mg", "second_percent": 43, "third": null, "third_percent": 0, "fourth": null, "fourth_percent": 0, "nitrogen": 56}, "nominal_atomic_percent": {"Mg": 19.31, "N": 30.85, "O": 24.24, "Si": 25.6}, "method": "One cell of this glass, which learned potentials quenched from the melt and DFT then relaxed. One cell's values scatter about the glass's. Springs kept the hot anions from pairing. So fast a quench leaves more disorder than a real glass has, and the composition may really crystallise or unmix. VASP then calculated the cells in r²SCAN+rVV10 at one k-point, without spin. A cell counts as relaxed if no force is over 0.15 eV/Å. A learned potential proposes how the ions follow a strain or a field, and directions in which it slides are pinned. That can leave one cell's modulus a fifth too high. The moduli are Voigt's averages, an upper bound. Neighbours are counted within 1.32 times the cation's usual distance to its three nearest anions, and their means are over the cations. The mean bond length averages each kind of bond's median. The formation energy is from the elements' crystals and molecules, whose runs had their own cutoff and k-meshes, with no correction. The electrons' responses are plain r²SCAN's. The spectrum is of independent electrons on a finer mesh, with the empty bands raised by HSE06's shift. Tauc's line is fitted where α is 30,000 to 200,000 per cm, and no gap is given where it ends well below the cells' lowest transitions. The index is at 633 nm, from ε∞ in a finite field, with that spectrum's dispersion.", "check_against_measurements": {"summary": "Against measurements on dense films and bulk glasses of oxides and oxynitrides, this method's mean error, and its root-mean-square error in a change, were: density 1% low and 5% (45 cases); Young's modulus 18% low and 21% (29 cases); index 1% high and 3% (34 cases); dielectric constant κ 3% low and 37% (76 cases); Tauc gap 13% low and 23% (31 cases, and 1 with no value). Over amorphous materials of all sorts, they were 1% high and 2% for 50 bond lengths, and 1% high and 13% for 53 coordination numbers. No formation energy or thermal conductivity was compared.", "properties": {"density": {"bar": "met", "least_change_taken_as_resolved": "12%"}, "Young's modulus": {"bar": "missed, with an error in a change of 21% (23% among films), against a bar of 11% and 64% for predicting no change", "least_change_taken_as_resolved": "26%"}, "refractive index": {"bar": "missed, with an error in a change of 4.1% among films, against a bar of 3.5% and 19% for predicting no change", "least_change_taken_as_resolved": "7%"}, "dielectric constant κ": {"bar": "missed, with an error in a change of 37% (45% among films), against a bar of 15% and 90% for predicting no change", "least_change_taken_as_resolved": "45%"}, "Tauc gap": {"bar": "missed, with an error in a change of 23%, against a bar of 9% and 39% for predicting no change", "least_change_taken_as_resolved": "26%"}, "mean bond length": {"bar": "missed, with an error in a change of 2.7% among films, against a bar of 2% and 22% for predicting no change", "least_change_taken_as_resolved": "4%"}, "mean coordination number": {"bar": "missed, with an error in a change of 13% (15% among films), against a bar of 10% and 69% for predicting no change", "least_change_taken_as_resolved": "17%"}}}, "atoms_in_the_cell": {"Mg": 18, "N": 30, "O": 23, "Si": 25}, "density_g_per_cm3": 2.916, "youngs_modulus_gpa": 167.581, "mean_coordination": 4.326, "mean_bond_length_angstrom": 1.881, "formation_energy_ev_per_atom": -1.928, "bulk_modulus_gpa": 116.087, "shear_modulus_gpa": 66.532, "failures": [], "structure_from_the_learned_potential": {"cubic_cell_side_angstrom": 10.33, "positions_angstrom": {"Mg": [[6.69, 8.682, 8.765], [5.393, 2.71, 2.959], [6.711, 1.585, 5.258], [2.134, 6.599, 7.022], [8.82, 0.555, 8.072], [3.34, 9.236, 1.49], [7.152, 0.648, 0.384], [6.509, 5.501, 5.588], [10.066, 5.48, 5.688], [4.82, 7.417, 6.538], [4.303, 3.996, 7.465], [4.13, 6.812, 9.664], [1.677, 6.74, 3.728], [7.747, 3.141, 8.106], [0.987, 9.593, 9.196], [8.383, 9.421, 3.309], [1.08, 9.489, 3.337], [8.845, 8.044, 0.512]], "N": [[8.819, 1.164, 2.105], [4.918, 1.164, 4.092], [6.876, 9.849, 4.638], [1.408, 8.57, 5.118], [3.01, 3.095, 5.128], [7.63, 4.887, 2.11], [0.901, 0.584, 0.471], [4.418, 5.434, 5.977], [0.301, 1.268, 4.546], [3.28, 5.451, 3.336], [0.364, 5.046, 8.773], [4.576, 2.507, 9.115], [5.233, 6.526, 1.244], [2.728, 0.717, 5.833], [9.098, 3.127, 4.06], [8.327, 6.91, 9.129], [5.26, 2.115, 6.65], [2.389, 5.647, 0.645], [4.868, 4.084, 1.379], [3.122, 8.419, 7.288], [10.259, 6.371, 2.287], [0.483, 7.57, 9.978], [0.482, 3.005, 6.462], [0.054, 7.063, 7.077], [7.669, 7.667, 2.329], [5.214, 10.016, 8.297], [2.566, 0.436, 8.649], [1.933, 3.203, 8.93], [3.16, 2.011, 0.737], [8.426, 5.688, 4.409]], "O": [[5.133, 9.015, 2.578], [3.55, 8.622, 9.976], [0.072, 9.786, 7.38], [6.692, 4.811, 9.847], [9.085, 8.675, 5.21], [9.472, 2.5, 8.715], [2.473, 0.282, 2.635], [0.957, 2.541, 2.312], [6.658, 7.452, 5.926], [1.711, 5.526, 5.361], [8.301, 1.877, 6.381], [9.9, 9.198, 2.077], [6.516, 3.597, 4.32], [5.727, 6.893, 8.469], [7.726, 9.425, 7.299], [3.128, 5.533, 8.481], [7.273, 4.894, 7.389], [2.027, 7.896, 2.089], [7.021, 1.504, 8.812], [8.845, 10.019, 10.095], [5.878, 1.775, 1.245], [4.2, 8.96, 4.981], [6.504, 8.962, 0.402]], "Si": [[3.649, 9.503, 8.561], [2.784, 9.318, 5.846], [6.286, 5.084, 1.093], [3.225, 4.856, 4.918], [7.516, 8.808, 5.839], [9.987, 6.672, 8.717], [4.084, 1.74, 5.459], [7.063, 5.928, 8.652], [6.146, 7.997, 1.671], [5.498, 1.322, 8.16], [7.882, 4.234, 3.687], [4.711, 2.594, 0.497], [0.07, 8.584, 6.275], [0.392, 3.353, 8.203], [9.92, 2.037, 3.051], [8.63, 6.309, 2.768], [9.571, 2.299, 5.493], [1.87, 1.376, 1.58], [2.88, 1.869, 9.351], [3.76, 5.416, 1.784], [1.084, 6.9, 1.125], [1.97, 4.864, 9.454], [9.756, 0.185, 1.067], [1.655, 2.014, 5.466], [5.278, 9.839, 4.06]]}}, "structure_relaxed_by_dft": {"cubic_cell_side_angstrom": 10.316, "positions_angstrom": {"Mg": [[6.697, 8.674, 8.748], [5.346, 2.723, 2.961], [6.704, 1.602, 5.23], [2.138, 6.583, 7.012], [8.805, 0.562, 8.046], [3.341, 9.238, 1.481], [7.169, 0.664, 0.389], [6.494, 5.486, 5.576], [10.041, 5.508, 5.704], [4.823, 7.409, 6.535], [4.296, 3.985, 7.464], [4.125, 6.798, 9.649], [1.667, 6.702, 3.721], [7.727, 3.131, 8.087], [0.971, 9.59, 9.175], [8.383, 9.431, 3.287], [1.089, 9.413, 3.293], [8.828, 8.046, 0.513]], "N": [[8.801, 1.14, 2.086], [4.902, 1.165, 4.085], [6.867, 9.842, 4.617], [1.411, 8.543, 5.106], [2.99, 3.084, 5.134], [7.625, 4.88, 2.099], [0.924, 0.599, 0.475], [4.408, 5.428, 5.977], [0.289, 1.265, 4.552], [3.279, 5.431, 3.337], [0.36, 5.048, 8.771], [4.563, 2.496, 9.105], [5.236, 6.526, 1.244], [2.725, 0.709, 5.839], [9.022, 3.074, 4.05], [8.314, 6.91, 9.119], [5.262, 2.122, 6.641], [2.383, 5.641, 0.651], [4.86, 4.084, 1.368], [3.118, 8.402, 7.282], [10.26, 6.371, 2.31], [0.483, 7.572, 9.967], [0.474, 2.989, 6.463], [0.055, 7.067, 7.073], [7.665, 7.658, 2.338], [5.212, 9.993, 8.267], [2.563, 0.43, 8.648], [1.917, 3.193, 8.938], [3.162, 2.016, 0.763], [8.419, 5.658, 4.411]], "O": [[5.124, 9.011, 2.562], [3.567, 8.607, 9.969], [0.083, 9.791, 7.352], [6.674, 4.809, 9.82], [9.079, 8.663, 5.183], [9.449, 2.499, 8.713], [2.464, 0.274, 2.649], [0.94, 2.546, 2.329], [6.65, 7.442, 5.896], [1.701, 5.508, 5.365], [8.268, 1.884, 6.389], [9.89, 9.173, 2.036], [6.47, 3.616, 4.314], [5.717, 6.884, 8.448], [7.727, 9.414, 7.275], [3.133, 5.509, 8.474], [7.292, 4.894, 7.366], [2.041, 7.887, 2.088], [7.008, 1.499, 8.812], [8.864, 10.017, 10.038], [5.88, 1.772, 1.255], [4.2, 8.947, 4.972], [6.538, 8.958, 0.404]], "Si": [[3.649, 9.487, 8.55], [2.78, 9.296, 5.836], [6.28, 5.08, 1.085], [3.218, 4.841, 4.92], [7.509, 8.801, 5.811], [9.974, 6.675, 8.711], [4.076, 1.736, 5.462], [7.058, 5.926, 8.631], [6.151, 7.994, 1.669], [5.491, 1.313, 8.145], [7.851, 4.224, 3.676], [4.712, 2.587, 0.498], [0.075, 8.578, 6.256], [0.383, 3.355, 8.205], [9.889, 2.013, 3.053], [8.625, 6.298, 2.777], [9.54, 2.291, 5.493], [1.873, 1.384, 1.606], [2.868, 1.859, 9.361], [3.754, 5.413, 1.782], [1.081, 6.896, 1.126], [1.965, 4.856, 9.449], [9.76, 0.188, 1.041], [1.643, 1.996, 5.469], [5.266, 9.83, 4.046]]}}, "run_times": ["melt and quench on the learned potential PET-MAD-S 1.6 (with VASP's single points, to correct its pressure), 6 runs (96 to 102 atoms): 2,507 to 6,013 s each on 4 vCPUs (AMD EPYC, Intel Xeon).", "r²SCAN+rVV10 relaxation in VASP, 6 runs (96 to 102 atoms): 176 to 245 s each on 16 vCPUs (AMD EPYC, Intel Xeon).", "r²SCAN response to a field in VASP, 4 runs (98 to 102 atoms): 455 to 607 s each on 16 vCPUs (AMD EPYC, Intel Xeon).", "r²SCAN+rVV10 force constants in VASP, 4 runs (98 to 102 atoms): 355 to 743 s each on 16 vCPUs (AMD EPYC, Intel Xeon).", "r²SCAN+rVV10 elastic constants in VASP, 6 runs (96 to 102 atoms): 442 to 773 s each on 16 vCPUs (AMD EPYC, Intel Xeon).", "HSE06 levels in VASP, 4 runs (98 to 102 atoms): 70 to 137 s each on 16 vCPUs (AMD EPYC, Intel Xeon).", "r²SCAN optical spectrum in VASP, 4 runs (98 to 102 atoms): 234 to 332 s each on 16 vCPUs (AMD EPYC, Intel Xeon)."]}